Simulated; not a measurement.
{"material": "Li2PdIn", "space_group": "F-43m (216)", "method": "Plane-wave PAW DFT in our DFT code, on a perfect, fully ordered crystal, which may really be disordered, or stable only at another pressure or temperature. The main method, r²SCAN, relaxed it at 0 K within its space group, and searched its primitive cell for a lower electronic or magnetic state. Its Fermi surface is in r²SCAN, PBEsol, LAK (the meta-GGA of Lebeda, Aschebrock and Kümmel), HSE06 and r²SCAN with spin–orbit coupling, all from that structure and any moments, with no further search. Spin–orbit coupling is left out unless it's named. The interpolated bands were cut into sheets at a row of energies, for a thermal mean at 295 K, and Chambers's formula was summed over the electrons' semiclassical orbits on them, without magnetic breakdown. Except in any section on phonons, the scattering isn't calculated. Every state is assumed to have either the same mean free path λ or the same relaxation time, whose size then cancels from the weak-field Hall coefficient.", "definitions": "The Hall tensor R is that of E = (R B) × J, and is negative for electrons. Its mean is a third of its trace. The Hall density is 1/|eR|, from that mean, and counts the carriers only for a single round pocket. ρλ is the resistivity times an equal path, and its mean is that of the mean conductivity. The Hall mobility is the size of the mean R over the mean resistivity, so in an anisotropic metal it mixes directions. It's left out where the anisotropy is extreme, or puts it above the mobility for every choice of axes. The ballistic conductance is per area of the named plane. x lies along a, y in the plane of a and b, and z at right angles to both.", "tests": "Our tests, as shares of a Hall tensor's largest component (or of 0.5e-10 m³/C, if that is more), for assumed scattering: in the main method, finer meshes and sheets moved about 4,000 metals' tensors at 0 K by a median 0.3%, about one in 100 by over 10%, and the worst by 56%. Our own sum over the triangles stands in for the orbits where the usual sheets failed, where ρλ differs over tenfold between directions, or where the tensors at 0 and 295 K lie very far apart. In PBEsol, VASP with BoltzTraP2 repeated 131 cells of up to 8 atoms within a median 2.5% for equal paths and 5% for equal times, though a tenth were over about 20% off, and the worst 73%. The finer settings moved the mean transverse magnetoresistance at 100 T nm by a median 0.3% of itself and up to 20%, where it's over 0.001%. HSE06's k-mesh is twice as coarse as the others', and neither it nor the phonons' meshes were tested.", "lab_check": "Our Hall coefficients missed their lab check, which was fixed beforehand for equal paths. In 15 nonmagnetic compounds at room temperature, two of them silicides and none an aluminide, the main method's differed from the measured ones by a median 59%, with one sign wrong, and 5 of 14 elements' signs were wrong too. For equal times the compounds' differed by 57%, with no sign wrong. With the phonons' own scattering they differed by 39%, with no sign wrong, in the 14 that gave a value. Most of the measurements are of films or were read off figures, and three doubtful ones were left out. Other studies of three of our worst misses, which we looked for only afterwards, differ from those used by up to tenfold and lie nearer to ours, so these figures may overstate our errors up to twofold.", "series": ["Crystals in F-43m with 1 In, 1+1 Li and 1 X in the primitive cell: Hall coefficients", "Crystals in F-43m with 1+1 Li, 1 Pd and 1 X in the primitive cell: Hall coefficients"], "doubts": ["Some of these results are doubtful; see the notes after them."], "with_the_phonons'_scattering": {"method": "The linearised Boltzmann equation was solved at 295 K, at each functional's own 0 K lattice and without spin–orbit coupling, with harmonic phonons and their couplings from density-functional perturbation theory. It leaves out thermal expansion, anharmonicity, defects and all other scattering. The mean free path is ρλ over the resistivity, averaged over three axes.", "by_method": {"r²SCAN": {"Hall_coefficient_1e-10_m3_C": 1.02, "resistivity_uohm_cm": 8.3, "mean_free_path_nm": 10.9, "Hall_mobility_cm2_V_s": 12.0, "cell_lengths_A": [6.357, 6.357, 6.357]}, "PBEsol": {"Hall_coefficient_1e-10_m3_C": 0.97, "resistivity_uohm_cm": 8.05, "mean_free_path_nm": 11.1, "Hall_mobility_cm2_V_s": 12.0, "cell_lengths_A": [6.311, 6.311, 6.311]}, "RPBE": {"Hall_coefficient_1e-10_m3_C": 1.11, "resistivity_uohm_cm": 9.57, "mean_free_path_nm": 9.9, "Hall_mobility_cm2_V_s": 12.0, "cell_lengths_A": [6.49, 6.49, 6.49]}}, "the_resistivity's_lab_check": "This method missed its lab check. At room temperature the main method differed from the measured phonon-limited resistivities of 10 compounds by a factor of 1.6 on average (7 too low). Studies of one compound can differ by 70%. It differed from 16 less certain values, most of which include defects' resistance, by a factor of 1.9 on average (15 too low)."}, "Hall_coefficient_at_295_K_for_assumed_scattering_1e-10_m3_C": {"r²SCAN": {"equal_mean_free_paths": -0.059, "equal_relaxation_times": 0.625}, "PBEsol": {"equal_mean_free_paths": -0.061, "equal_relaxation_times": 0.633}, "LAK": {"equal_mean_free_paths": -0.031, "equal_relaxation_times": 0.54}, "HSE06": {"equal_mean_free_paths": -0.045, "equal_relaxation_times": 0.564}, "r²SCAN with spin–orbit coupling": {"equal_mean_free_paths": -0.06, "equal_relaxation_times": 0.607}}, "its_mean_for_equal_paths": {"sign": "It's within 0.05e-10 m³/C of zero in at least one method, so its sign is unsure.", "range_across_methods_1e-10_m3_C": 0.03, "as_percent_of_their_mean_size": 59.0, "equal_times_give_the_opposite_sign_in": ["r²SCAN", "PBEsol", "r²SCAN with spin–orbit coupling"]}, "by_band_in_r²SCAN_for_equal_paths": {"about": "The bands near the Fermi level, upwards in energy, but for those with next to no part. Two that a screw axis sticks together on a face of the zone count as one.", "bands": [{"percent_of_the_conductivity": 21.4, "part_of_the_mean_Hall_coefficient_1e-10_m3_C": 0.57}, {"percent_of_the_conductivity": 45.8, "part_of_the_mean_Hall_coefficient_1e-10_m3_C": 0.066}, {"percent_of_the_conductivity": 32.8, "part_of_the_mean_Hall_coefficient_1e-10_m3_C": -0.695}]}, "magnetoresistance": {"about": "The rise of the resistivity in a field, in % and to no finer than 0.001, for equal paths. It depends only on the field times the path. A mean is over fields and currents along x, y and z. These values have no lab check.", "transverse_mean": {"r²SCAN": {"100 T nm": 0.42, "1000 T nm": 18.0}, "PBEsol": {"100 T nm": 0.41, "1000 T nm": 18.0}, "LAK": {"100 T nm": 0.45, "1000 T nm": 18.0}, "HSE06": {"100 T nm": 0.44, "1000 T nm": 18.0}, "r²SCAN with spin–orbit coupling": {"100 T nm": 0.38, "1000 T nm": 18.0}}, "longitudinal_mean": {"r²SCAN": {"100 T nm": 0.17, "1000 T nm": 6.2}, "PBEsol": {"100 T nm": 0.17, "1000 T nm": 6.2}, "LAK": {"100 T nm": 0.17, "1000 T nm": 6.0}, "HSE06": {"100 T nm": 0.17, "1000 T nm": 6.1}, "r²SCAN with spin–orbit coupling": {"100 T nm": 0.13, "1000 T nm": 6.0}}}, "Fermi_surface": {"r²SCAN": {"rho_lambda_1e-16_ohm_m2": 9.04, "mean_speed_1e5_m_s": 9.94, "ballistic_conductance_1e15_S_m2": {"(001)": 0.85, "(110)": 0.81, "(111)": 0.832}}, "PBEsol": {"rho_lambda_1e-16_ohm_m2": 9.06, "mean_speed_1e5_m_s": 9.37, "ballistic_conductance_1e15_S_m2": {"(001)": 0.849, "(110)": 0.809, "(111)": 0.831}}, "LAK": {"rho_lambda_1e-16_ohm_m2": 8.93, "mean_speed_1e5_m_s": 10.2, "ballistic_conductance_1e15_S_m2": {"(001)": 0.859, "(110)": 0.82, "(111)": 0.844}}, "HSE06": {"rho_lambda_1e-16_ohm_m2": 8.95, "mean_speed_1e5_m_s": 11.1, "ballistic_conductance_1e15_S_m2": {"(001)": 0.856, "(110)": 0.817, "(111)": 0.843}}, "r²SCAN with spin–orbit coupling": {"rho_lambda_1e-16_ohm_m2": 9.08, "mean_speed_1e5_m_s": 9.87, "ballistic_conductance_1e15_S_m2": {"(001)": 0.845, "(110)": 0.806, "(111)": 0.83}}}, "at_0_K": {"Hall_coefficient_1e-10_m3_C": {"r²SCAN": {"equal_mean_free_paths": -0.059, "equal_relaxation_times": 0.624}}, "largest_change_of_a_component_with_finer_meshes_and_sheets_in_r²SCAN": {"equal_mean_free_paths": {"1e-10_m3_C": 0.0, "percent_of_the_largest_component": 0.2}, "equal_relaxation_times": {"1e-10_m3_C": 0.0, "percent_of_the_largest_component": 0.0}}}, "copper_calculated_likewise": {"Hall_coefficient_at_295_K_1e-10_m3_C": {"with_the_phonons'_scattering": {"r²SCAN": -0.399, "PBEsol": -0.389, "RPBE": -0.477}, "equal_mean_free_paths": {"r²SCAN": -0.357, "PBEsol": -0.358, "LAK": -0.35, "HSE06": -0.375}, "equal_relaxation_times": {"r²SCAN": -0.452, "PBEsol": -0.453, "LAK": -0.444, "HSE06": -0.472}}, "transverse_magnetoresistance_at_100_T_nm_percent": {"r²SCAN": 0.027, "PBEsol": 0.027, "LAK": 0.027, "HSE06": 0.028}}, "structure_in_r²SCAN": {"conventional_cell": {"lengths_A": [6.3569, 6.3569, 6.3569], "angles_deg": [90.0, 90.0, 90.0]}, "primitive_vectors_A": [[0.0, 3.1785, 3.1785], [3.1785, 0.0, 3.1785], [3.1785, 3.1785, 0.0]], "fractional_sites": [["Li", 0.0, 0.0, 0.0], ["Li", 0.25, 0.25, 0.25], ["Pd", 0.5, 0.5, 0.5], ["In", 0.75, 0.75, 0.75]]}, "notes_on_the_results": {"doubts": ["The mean Hall coefficient's sign depends on the scattering: r²SCAN's for equal paths is the opposite of that for equal times and the phonons' own scattering in r²SCAN, PBEsol and RPBE, and so may be wrong.", "In r²SCAN its bands' parts of the mean Hall coefficient for equal paths nearly cancel, so unequal scattering could change even its sign."]}, "run_times": ["r²SCAN relaxation of the crystal, with a search for lower electronic states, in our DFT code (4 atoms): 30 s on 32 vCPUs (Intel Xeon).", "r²SCAN Fermi sheets at 295 K, with their orbits in a magnetic field, in our DFT code (4 atoms): 81 s on 16 vCPUs (Intel Xeon).", "r²SCAN Fermi sheets at 0 K, with their orbits in a magnetic field, in our DFT code, 2 runs (4 atoms): 19 to 39 s each on 16 vCPUs (AMD EPYC 9755, Intel Xeon).", "PBEsol Fermi sheets at 295 K, with their orbits in a magnetic field, in our DFT code (4 atoms): 68 s on 16 vCPUs (Intel Xeon).", "LAK Fermi sheets at 295 K, with their orbits in a magnetic field, in our DFT code (4 atoms): 65 s on 16 vCPUs (Intel Xeon).", "HSE06 Fermi sheets at 295 K, with their orbits in a magnetic field, in our DFT code (4 atoms): 96 s on 16 vCPUs (AMD EPYC 9755).", "r²SCAN with spin–orbit coupling Fermi sheets at 295 K, with their orbits in a magnetic field, in our DFT code (4 atoms): 154 s on 16 vCPUs (AMD EPYC 9755).", "r²SCAN phonons and their Hall coefficient, in our DFT code (4 atoms): 247 s on 32 vCPUs (AMD EPYC).", "PBEsol relaxation of the crystal, with a search for lower electronic states, in our DFT code (4 atoms): 22 s on 32 vCPUs (Intel Xeon).", "PBEsol phonons and their Hall coefficient, in our DFT code (4 atoms): 247 s on 32 vCPUs (AMD EPYC).", "RPBE relaxation of the crystal, with a search for lower electronic states, in our DFT code (4 atoms): 34 s on 32 vCPUs (AMD EPYC 9755).", "RPBE phonons and their Hall coefficient, in our DFT code (4 atoms): 184 s on 32 vCPUs (AMD EPYC)."]}